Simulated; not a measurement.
{"property": "adsorption energy", "adsorbate": "O3", "adsorbate_name": "ozone", "adsorbate_formula": "O3", "surface": "bare Ag(111)", "series": ["Adsorption of oxidants on bare Ag(111), changing the oxidant", "Adsorption of O3 on the close-packed faces of bare metals, changing the metal"], "definition": "The energy of the slab with one adsorbate, less those of the relaxed clean slab and the free adsorbate, so that a negative one means binding. It has no zero-point, thermal or spin–orbit term.", "method": "Plane-wave PAW DFT, with a dipole correction and Gaussian smearing of 0.2 eV, extrapolated to none. r²SCAN+rVV10 relaxed the slabs at a cutoff of 570 eV with a shifted 2×2 mesh, and their energies are single points with a shifted 4×4 mesh. rev-vdW-DF2 and vdW-DF2 each relaxed the lowest structure and its references again, with no search of its own (so a looser form may be lower in it) and with the slab scaled to its own lattice, at 510 eV (570 for vdW-DF2). The free adsorbate is in a box, at Γ with 0.01 eV of smearing. The DFT code's cutoffs are the middle of a smooth edge, and its single points have its search for lower electronic states. The slab's runs have no spin.", "slab": "The slab was cut from the bulk crystal, with 4 atomic layers. The lowest 2 are held at the bulk's places. Its cell has 64 Ag, and one adsorbate on one side, which is 0.87 per nm².", "search": "The learned potential PET-MAD with D3 and another learned potential proposed poses from 208 starts and 24 further moves. DFT took a few steps in 10 trials, and went on to relax 4. The search was for the whole molecule, and didn't look for its reactions, whose products may lie much lower. Starts were put in contact, so a barrier may lie between the gas and a structure here.", "known_errors": "Against 16 measured energies of NH₃ and small organic molecules on Cu, Ag, Au and Pt, r²SCAN+rVV10 failed our check. It missed them by 0.22 eV on average (31% of their mean), always binding too strongly, and changes between like cases by 0.22 eV (42%). The other methods' errors in the energies were 11% in rev-vdW-DF2, 34% in vdW-DF2 and 55% in RPBE (4 cases). Against the RPA on its own structures, on Cu, Ru, Mo and TiN, r²SCAN+rVV10 bound molecules more strongly by 0.42 eV on average (44%, in 38 cases), and atoms and radicals by 0.45 eV (12%, in 17). rev-vdW-DF2 did so by 21% and 13%. In 70 random cases, two searches that were at least as thorough as this one differed by over 0.05 eV in five (by up to 1.2 eV, or about 50%), and in a sixth only one of them found a minimum with the molecule whole. So a lower structure is missed in a few per cent or more. In 25 cases, 1.3 to 2 times the area moved the energy by 0.02 eV on average (1%), and 0.19 at most. On ten metallic faces two more held layers moved CO's and O's energies by 0.06 eV on average (2%), and by 0.13 at most.", "adsorption_energy_eV": {"r²SCAN+rVV10": -2.14, "rev-vdW-DF2": -1.68, "vdW-DF2": -1.83}, "agreement": "The 3 functionals agree on the sign. They span 0.46 eV, or 21% of r²SCAN+rVV10's value.", "log10_of_the_desorption_rate_per_s": {"about": "Only an estimate, which takes the binding energy for the barrier. Its prefactor of 1e16 per second is assumed, and could be off by two or three powers of ten. Each 0.1 eV of error in the energy is about another, and r²SCAN+rVV10 mostly binds too strongly, so the true rate is probably higher, and may lie outside the range. A reaction may come first.", "150 °C": {"r²SCAN+rVV10": -9, "range_over_the_functionals": [-9, -4]}, "300 °C": {"r²SCAN+rVV10": -3, "range_over_the_functionals": [-3, 1]}}, "in_r²SCAN+rVV10": {"geometry": {"about": "A bond here is a distance within 0.4 Å of the sum of two covalent radii, or 0.3 Å with H.", "binding": "2 of its O are each bonded to 2 Ag of the surface.", "bonds_to_the_surface": {"adsorbate O (which had bonds to 1 O) to surface Ag": {"ang": [2.2, 2.21, 2.4, 2.43], "bond_index_ICOBI": [0.19, 0.19, 0.14, 0.12]}}, "height_of_its_lowest_O_over_the_outermost_Ag_ang": 1.74, "its_most_changed_bonds_free_and_adsorbed_ang": {"O–O": [[1.257, 1.39], [1.257, 1.388]]}, "largest_move_in_the_slab_but_for_H_ang": {"Ag": 0.16}, "shortest_distance_to_its_periodic_images_ang": 9.26}, "parts_of_the_energy_eV": {"straining_the_slab": 0.13, "straining_the_adsorbate": 0.75, "joining_the_two_in_those_shapes": -3.02}, "rVV10's_term_within_the_whole_eV": -0.23, "bader_charges_e": {"net_on_the_adsorbate's_atoms": -0.98, "at_its_closest_bonds_before_and_after": {"adsorbate O (which had bonds to 1 O)": [-0.12, -0.5], "surface Ag": [-0.03, 0.18]}}, "dipole_of_the_free_adsorbate_debye": 0.65, "work_function_clean_and_covered_eV": [4.51, 5.05], "d_band_centre_of_the_clean_site_from_the_fermi_level_eV": {"Ag": -4.39}, "vibrations": {"about": "Harmonic and unscaled. The slab is fixed. Modes against the surface are rough, and those under 100 cm⁻¹ aren't listed.", "free_per_cm": [1244, 1152, 749], "adsorbed_per_cm": [861, 710, 585, 310, 270, 211, 185, 112], "change_of_zero_point_energy_on_adsorption_eV": 0.01}, "other_relaxed_structures": [{"binding": "2 of its O are each bonded to 2 Ag of the surface.", "closest_bonds": ["adsorbate O (which had bonds to 1 O) to surface Ag, 2.26 Å", "adsorbate O (which had bonds to 1 O) to surface Ag, 2.26 Å"], "energy_from_the_same_zero_eV": -2.11}], "structure": {"about": "In Å, from the slab's nearest atom, with z along the outward normal.", "cell_ang": [[11.53, 0.0, 0.0], [-5.765, 9.985, 0.0], [0.0, 0.0, 24.0]], "adsorbate": ["O 0.33 1.23 1.80", "O -0.81 1.36 2.58", "O -1.95 1.58 1.81"], "nearest_atoms_of_the_slab": ["Ag 0.00 0.00 0.00", "Ag -1.47 2.75 0.00", "Ag -2.88 0.11 0.15", "Ag 1.40 2.66 0.15", "Ag -4.38 2.66 0.04", "Ag 2.90 0.12 0.04", "Ag -2.92 5.16 0.04", "Ag -1.46 0.97 -2.27", "Ag 1.44 -2.40 0.04", "Ag 1.41 0.98 -2.27"]}}, "as_the_other_functionals_relaxed_it": {"rev-vdW-DF2": {"lattice_longer_by_percent": 0.8, "binding": "1 of its O is bonded to 1 Ag of the surface; 1 of its O is bonded to 2 Ag of the surface.", "bond_from_its_O_to_Ag_ang": 2.23}, "vdW-DF2": {"lattice_longer_by_percent": 6.2, "bond_from_its_O_to_Ag_ang": 2.28}}, "orbital_levels_from_the_vacuum_eV": {"about": "An empty level within 1.2 eV of the vacuum is left out.", "r²SCAN+rVV10": {"free_adsorbate": {"highest_filled": -8.2, "lowest_empty": -6.0}}}, "runs_below": "They are those on the slab with its adsorbate, and any that ran out of memory. The references' had like inputs, and are left out with their warnings. The first steps were stopped after six on purpose, which the DFT code can call a failure.", "run_times": ["relaxations with a learned potential, and not DFT (67 atoms): 26 s on one shared H100.", "search for poses with the learned potential PET-MAD-S 1.6.0 and D3 (67 atoms): 587 s on 16 vCPUs (AMD EPYC).", "r²SCAN+rVV10 first steps from several poses in the DFT code, 3 runs (67 atoms): 673 to 759 s each on 8 vCPUs (AMD EPYC, Intel Xeon).", "r²SCAN+rVV10 relaxation, 2 runs (67 atoms): 200 to 424 s each on 8 vCPUs (AMD EPYC, Intel Xeon).", "r²SCAN+rVV10 forces at displaced structures, for vibrations, in the DFT code (67 atoms): 1,518 s on 8 vCPUs (AMD EPYC).", "r²SCAN+rVV10 single point, 2 runs (67 atoms): 238 to 454 s each on 16 vCPUs (AMD EPYC, Intel Xeon).", "rev-vdW-DF2 relaxation (67 atoms): 136 s on 8 vCPUs (AMD EPYC).", "rev-vdW-DF2 single point (67 atoms): 242 s on 16 vCPUs (AMD EPYC).", "vdW-DF2 relaxation (67 atoms): 125 s on 8 vCPUs (AMD EPYC).", "vdW-DF2 single point (67 atoms): 88 s on 16 vCPUs (AMD EPYC)."]}